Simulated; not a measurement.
{"series": "AlN with 6 Mg on cation sites and 6 X on cation sites, in a cell of 48 formula units, stress-free", "what_changes": "the element X", "about": "These values are gathered from the members' own records, and the series may have further members that aren't given here. A pair of members is compared in the methods that have both. The methods disagree on it if two put it in opposite orders, each by more than any stated margin, and it's otherwise too close to tell if one is within that margin. Signs are counted likewise. A percentage is null where the mean size is within the margin. Agreement between methods doesn't show that they're right.", "quantities": [{"quantity": "the rock salt phase's energy over the wurtzite phase's, in meV per formula unit", "methods_and_checks": ["DFT, from structures that the learned potential PET-MAD proposed. Each semilocal functional has its own relaxations, and any other method is a single point on those of r²SCAN+rVV10. Rock salt's cations are always quasi-random. The nearest checks against measurements follow, for r²SCAN+rVV10. The dopant's share past which rock salt is lower than wurtzite, against where it first appears in films: 33% off on 4 values (mark 25%). This missed our marks. It's 49% against 35 to 40% in AlScN, 37% against 58% in ZnMgO, and 19% against 30% in AlCrN."], "members": [{"member": "Ti", "r²SCAN+rVV10": 132.6, "r²SCAN": 176.5, "PBEsol": 57.3, "LDA": 33.0, "HSE06": 136.7}, {"member": "Zr", "r²SCAN+rVV10": 171.9, "r²SCAN": 214.6, "PBEsol": 89.5, "LDA": 73.1, "HSE06": 168.2}, {"member": "Hf", "r²SCAN+rVV10": 153.7, "r²SCAN": 197.7, "PBEsol": 77.6, "LDA": 60.6, "HSE06": 155.0}, {"member": "Si", "r²SCAN+rVV10": 303.4, "r²SCAN": 345.4, "PBEsol": 208.8, "LDA": 191.0, "HSE06": 296.3}, {"member": "Ge", "r²SCAN+rVV10": 317.0, "r²SCAN": 360.5, "PBEsol": 233.6, "LDA": 218.6, "HSE06": 321.6}, {"member": "Sn", "r²SCAN+rVV10": 287.6, "r²SCAN": 331.4, "PBEsol": 217.7, "LDA": 205.0, "HSE06": 295.9}], "agreement": {"margin": 2.0, "all methods": {"on_each_member's_sign": {"agree": 6, "disagree": 0}, "on_each_pair's_order": {"agree": 14, "disagree": 1}}, "r²SCAN against r²SCAN+rVV10": {"on_each_member's_sign": {"agree": 6, "disagree": 0}, "on_each_pair's_order": {"agree": 15, "disagree": 0}, "mean_difference": 43.3, "mean_absolute_difference_as_percent_of_the_mean_size": 19.0, "mean_absolute_difference_in_changes_between_members_as_percent_of_their_mean_size": 0.9}, "PBEsol against r²SCAN+rVV10": {"on_each_member's_sign": {"agree": 6, "disagree": 0}, "on_each_pair's_order": {"agree": 14, "disagree": 1}, "mean_difference": -80.3, "mean_absolute_difference_as_percent_of_the_mean_size": 35.3, "mean_absolute_difference_in_changes_between_members_as_percent_of_their_mean_size": 10.4}, "LDA against r²SCAN+rVV10": {"on_each_member's_sign": {"agree": 6, "disagree": 0}, "on_each_pair's_order": {"agree": 14, "disagree": 1}, "mean_difference": -97.5, "mean_absolute_difference_as_percent_of_the_mean_size": 42.8, "mean_absolute_difference_in_changes_between_members_as_percent_of_their_mean_size": 11.4}, "HSE06 against r²SCAN+rVV10": {"on_each_member's_sign": {"agree": 6, "disagree": 0}, "on_each_pair's_order": {"agree": 14, "disagree": 0, "too_close_to_tell": 1}, "mean_difference": 1.25, "mean_absolute_difference_as_percent_of_the_mean_size": 2.1, "mean_absolute_difference_in_changes_between_members_as_percent_of_their_mean_size": 7.0}}}, {"quantity": "the wurtzite phase's gap, in eV", "methods_and_checks": ["DFT, from structures that the learned potential PET-MAD proposed. Each semilocal functional has its own relaxations, and any other method is a single point on those of r²SCAN+rVV10. The gap counts a defect's level. The nearest checks against measurements follow. The HSE06 gap, against AlScN, AlBN, AlYN and ZnMgO films: 12% off on 13 values (mark 10%); the changes are 39% off; 7 of 8 go the right way. This missed our marks."], "members": [{"member": "Ti", "r²SCAN+rVV10": 1.71, "r²SCAN": 1.71, "PBEsol": 1.47, "LDA": 1.45, "HSE06": 2.62}, {"member": "Zr", "r²SCAN+rVV10": 2.22, "r²SCAN": 2.23, "PBEsol": 1.87, "LDA": 1.83, "HSE06": 3.01}, {"member": "Hf", "r²SCAN+rVV10": 2.49, "r²SCAN": 2.51, "PBEsol": 2.11, "LDA": 2.07, "HSE06": 3.29}, {"member": "Si", "r²SCAN+rVV10": 3.6, "r²SCAN": 3.6, "PBEsol": 2.93, "LDA": 3.16, "HSE06": 4.4}, {"member": "Ge", "r²SCAN+rVV10": 2.84, "r²SCAN": 2.82, "PBEsol": 2.26, "LDA": 2.46, "HSE06": 3.71}, {"member": "Sn", "r²SCAN+rVV10": 2.01, "r²SCAN": 2.01, "PBEsol": 1.53, "LDA": 1.66, "HSE06": 2.85}], "agreement": {"margin": 0.03, "all methods": {"on_each_member's_sign": {"agree": 6, "disagree": 0}, "on_each_pair's_order": {"agree": 15, "disagree": 0}}, "r²SCAN against r²SCAN+rVV10": {"on_each_member's_sign": {"agree": 6, "disagree": 0}, "on_each_pair's_order": {"agree": 15, "disagree": 0}, "mean_difference": 0.00167, "mean_absolute_difference_as_percent_of_the_mean_size": 0.3, "mean_absolute_difference_in_changes_between_members_as_percent_of_their_mean_size": 1.9}, "PBEsol against r²SCAN+rVV10": {"on_each_member's_sign": {"agree": 6, "disagree": 0}, "on_each_pair's_order": {"agree": 15, "disagree": 0}, "mean_difference": -0.45, "mean_absolute_difference_as_percent_of_the_mean_size": 18.2, "mean_absolute_difference_in_changes_between_members_as_percent_of_their_mean_size": 24.1}, "LDA against r²SCAN+rVV10": {"on_each_member's_sign": {"agree": 6, "disagree": 0}, "on_each_pair's_order": {"agree": 15, "disagree": 0}, "mean_difference": -0.373, "mean_absolute_difference_as_percent_of_the_mean_size": 15.1, "mean_absolute_difference_in_changes_between_members_as_percent_of_their_mean_size": 9.2}, "HSE06 against r²SCAN+rVV10": {"on_each_member's_sign": {"agree": 6, "disagree": 0}, "on_each_pair's_order": {"agree": 15, "disagree": 0}, "mean_difference": 0.835, "mean_absolute_difference_as_percent_of_the_mean_size": 33.7, "mean_absolute_difference_in_changes_between_members_as_percent_of_their_mean_size": 7.0}}}, {"quantity": "the barrier to uniform reversal by the layered hexagonal structure, in meV per formula unit", "methods_and_checks": ["DFT, from structures that the learned potential PET-MAD proposed. Each semilocal functional has its own relaxations, and any other method is a single point on those of r²SCAN+rVV10. A barrier is its top over the starting state, so it leaves out the larger climb from any lower structure on the way. Barriers have no measured values. The nearest checks against measurements follow, for r²SCAN+rVV10. The steepest slope of a uniform reversal's energy against its polarisation, in stress-free cells, against alloy films' coercive fields: 4.0 times as large on 9 values (mark 50%). This missed our marks. In clamped AlScN it's 6 times. Films switch by nuclei and moving walls. That slope's relative changes, against those of coercive fields: the changes are 39% off; 12 of 14 go the right way. This met our marks."], "members": [{"member": "Ti", "r²SCAN+rVV10": 110.0, "r²SCAN": 118.9, "PBEsol": 85.0, "LDA": 79.1, "HSE06": 110.8}, {"member": "Zr", "r²SCAN+rVV10": 121.2, "r²SCAN": 130.0, "PBEsol": 91.6, "LDA": 87.9, "HSE06": 117.6}, {"member": "Hf", "r²SCAN+rVV10": 116.4, "r²SCAN": 125.4, "PBEsol": 89.8, "LDA": 85.8, "HSE06": 115.1}, {"member": "Si", "r²SCAN+rVV10": 225.7, "r²SCAN": 234.9, "PBEsol": 191.4, "LDA": 188.8, "HSE06": 223.5}, {"member": "Ge", "r²SCAN+rVV10": 234.9, "r²SCAN": 244.9, "PBEsol": 203.2, "LDA": 201.6, "HSE06": 234.9}, {"member": "Sn", "r²SCAN+rVV10": 214.8, "r²SCAN": 224.6, "PBEsol": 188.5, "LDA": 187.3, "HSE06": 216.0}], "agreement": {"margin": 2.0, "all methods": {"on_each_member's_sign": {"agree": 6, "disagree": 0}, "on_each_pair's_order": {"agree": 13, "disagree": 0, "too_close_to_tell": 2}}, "r²SCAN against r²SCAN+rVV10": {"on_each_member's_sign": {"agree": 6, "disagree": 0}, "on_each_pair's_order": {"agree": 15, "disagree": 0}, "mean_difference": 9.28, "mean_absolute_difference_as_percent_of_the_mean_size": 5.4, "mean_absolute_difference_in_changes_between_members_as_percent_of_their_mean_size": 0.9}, "PBEsol against r²SCAN+rVV10": {"on_each_member's_sign": {"agree": 6, "disagree": 0}, "on_each_pair's_order": {"agree": 14, "disagree": 0, "too_close_to_tell": 1}, "mean_difference": -28.9, "mean_absolute_difference_as_percent_of_the_mean_size": 17.0, "mean_absolute_difference_in_changes_between_members_as_percent_of_their_mean_size": 6.3}, "LDA against r²SCAN+rVV10": {"on_each_member's_sign": {"agree": 6, "disagree": 0}, "on_each_pair's_order": {"agree": 14, "disagree": 0, "too_close_to_tell": 1}, "mean_difference": -32.1, "mean_absolute_difference_as_percent_of_the_mean_size": 18.8, "mean_absolute_difference_in_changes_between_members_as_percent_of_their_mean_size": 5.5}, "HSE06 against r²SCAN+rVV10": {"on_each_member's_sign": {"agree": 6, "disagree": 0}, "on_each_pair's_order": {"agree": 15, "disagree": 0}, "mean_difference": -0.85, "mean_absolute_difference_as_percent_of_the_mean_size": 0.9, "mean_absolute_difference_in_changes_between_members_as_percent_of_their_mean_size": 3.3}}}, {"quantity": "the barrier on the lowest free path found, in meV per formula unit", "methods_and_checks": ["DFT, from structures that the learned potential PET-MAD proposed. Each semilocal functional has its own relaxations, and any other method is a single point on those of r²SCAN+rVV10. A barrier is its top over the starting state, so it leaves out the larger climb from any lower structure on the way. On a free path the rows of atoms needn't reverse in step, so its barrier depends on the cell's size. The main method is r²SCAN+rVV10. The other methods have only the saddle that is highest in the main one. Barriers have no measured values. The nearest checks against measurements follow, for r²SCAN+rVV10. The steepest slope of a uniform reversal's energy against its polarisation, in stress-free cells, against alloy films' coercive fields: 4.0 times as large on 9 values (mark 50%). This missed our marks. In clamped AlScN it's 6 times. Films switch by nuclei and moving walls. That slope's relative changes, against those of coercive fields: the changes are 39% off; 12 of 14 go the right way. This met our marks."], "members": [{"member": "Ti", "r²SCAN+rVV10": 70.4, "r²SCAN": 67.8, "PBEsol": 67.4, "LDA": 69.8, "HSE06": 67.7}, {"member": "Zr", "r²SCAN+rVV10": 65.8, "r²SCAN": 62.7, "PBEsol": 63.1, "LDA": 66.1, "HSE06": 62.5}, {"member": "Hf", "r²SCAN+rVV10": 66.2, "r²SCAN": 63.4, "PBEsol": 63.1, "LDA": 65.8, "HSE06": 62.6}, {"member": "Si", "r²SCAN+rVV10": 78.2, "r²SCAN": 75.1, "PBEsol": 75.4, "LDA": 78.5, "HSE06": 75.3}, {"member": "Ge", "r²SCAN+rVV10": 81.4, "r²SCAN": 77.8, "PBEsol": 78.5, "LDA": 82.0, "HSE06": 77.5}, {"member": "Sn", "r²SCAN+rVV10": 75.4, "r²SCAN": 72.0, "PBEsol": 72.8, "LDA": 75.8, "HSE06": 71.6}], "agreement": {"margin": 2.0, "all methods": {"on_each_member's_sign": {"agree": 6, "disagree": 0}, "on_each_pair's_order": {"agree": 14, "disagree": 0, "too_close_to_tell": 1}}, "r²SCAN against r²SCAN+rVV10": {"on_each_member's_sign": {"agree": 6, "disagree": 0}, "on_each_pair's_order": {"agree": 14, "disagree": 0, "too_close_to_tell": 1}, "mean_difference": -3.1, "mean_absolute_difference_as_percent_of_the_mean_size": 4.3, "mean_absolute_difference_in_changes_between_members_as_percent_of_their_mean_size": 5.7}, "PBEsol against r²SCAN+rVV10": {"on_each_member's_sign": {"agree": 6, "disagree": 0}, "on_each_pair's_order": {"agree": 14, "disagree": 0, "too_close_to_tell": 1}, "mean_difference": -2.85, "mean_absolute_difference_as_percent_of_the_mean_size": 3.9, "mean_absolute_difference_in_changes_between_members_as_percent_of_their_mean_size": 2.9}, "LDA against r²SCAN+rVV10": {"on_each_member's_sign": {"agree": 6, "disagree": 0}, "on_each_pair's_order": {"agree": 14, "disagree": 0, "too_close_to_tell": 1}, "mean_difference": 0.1, "mean_absolute_difference_as_percent_of_the_mean_size": 0.6, "mean_absolute_difference_in_changes_between_members_as_percent_of_their_mean_size": 7.1}, "HSE06 against r²SCAN+rVV10": {"on_each_member's_sign": {"agree": 6, "disagree": 0}, "on_each_pair's_order": {"agree": 14, "disagree": 0, "too_close_to_tell": 1}, "mean_difference": -3.37, "mean_absolute_difference_as_percent_of_the_mean_size": 4.6, "mean_absolute_difference_in_changes_between_members_as_percent_of_their_mean_size": 7.6}}}, {"quantity": "the polarisation that reverses by the layered hexagonal structure, in μC/cm²", "methods_and_checks": ["DFT, from structures that the learned potential PET-MAD proposed. Each semilocal functional has its own relaxations, and any other method is a single point on those of r²SCAN+rVV10. The nearest checks against measurements follow, for r²SCAN+rVV10. The polarisation, against the remanent one of AlScN, AlBN, AlYN, AlGdN, GaScN and ZnMgO films: 7% off on 15 values (mark 10%); the changes are 37% off; 6 of 6 go the right way. This met our marks."], "members": [{"member": "Ti", "r²SCAN+rVV10": 126.2, "r²SCAN": 126.2, "PBEsol": 124.9, "LDA": 126.5}, {"member": "Zr", "r²SCAN+rVV10": 117.6, "r²SCAN": 117.9, "PBEsol": 116.1, "LDA": 117.1}, {"member": "Hf", "r²SCAN+rVV10": 118.7, "r²SCAN": 119.0, "PBEsol": 117.4, "LDA": 118.7}, {"member": "Si", "r²SCAN+rVV10": 134.7, "r²SCAN": 134.4, "PBEsol": 133.5, "LDA": 135.7}, {"member": "Ge", "r²SCAN+rVV10": 133.1, "r²SCAN": 132.8, "PBEsol": 132.1, "LDA": 134.3}, {"member": "Sn", "r²SCAN+rVV10": 127.6, "r²SCAN": 127.4, "PBEsol": 126.8, "LDA": 128.9}], "agreement": {"margin": 0.3, "all methods": {"on_each_member's_sign": {"agree": 6, "disagree": 0}, "on_each_pair's_order": {"agree": 15, "disagree": 0}}, "r²SCAN against r²SCAN+rVV10": {"on_each_member's_sign": {"agree": 6, "disagree": 0}, "on_each_pair's_order": {"agree": 15, "disagree": 0}, "mean_difference": -0.0333, "mean_absolute_difference_as_percent_of_the_mean_size": 0.2, "mean_absolute_difference_in_changes_between_members_as_percent_of_their_mean_size": 3.8}, "PBEsol against r²SCAN+rVV10": {"on_each_member's_sign": {"agree": 6, "disagree": 0}, "on_each_pair's_order": {"agree": 15, "disagree": 0}, "mean_difference": -1.18, "mean_absolute_difference_as_percent_of_the_mean_size": 0.9, "mean_absolute_difference_in_changes_between_members_as_percent_of_their_mean_size": 3.5}, "LDA against r²SCAN+rVV10": {"on_each_member's_sign": {"agree": 6, "disagree": 0}, "on_each_pair's_order": {"agree": 15, "disagree": 0}, "mean_difference": 0.55, "mean_absolute_difference_as_percent_of_the_mean_size": 0.6, "mean_absolute_difference_in_changes_between_members_as_percent_of_their_mean_size": 10.2}}}]}